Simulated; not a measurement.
{"formula": "BaFe2(P2O7)2", "space_group": "C2/c", "property": "lattice thermal conductivity", "of": {"temperature_K": 300}, "method": {"name": "the phonons' Boltzmann equation with three-phonon, four-phonon and isotope scattering but none by spins, and wave-like tunnelling between branches, on forces from r²SCAN+U", "program": "The DFT code, phono3py 4.13 and FourPhonon 1.3, with our own scripts for the force constants", "known_error": "In our test of r²SCAN near 300 K on 44 crystals that are bonded in three dimensions, it lay typically 13% above single crystals' measured values and 50% above polycrystals', and one in ten was off by a factor of 2. None of those was a metal or a magnet, or held hydrogen."}, "notes": ["The conductivity is a mean over directions, for the perfect lattice as it is at 0 K, whether or not that survives to this temperature.", "The force constants were fitted to the forces in 70 randomly displaced supercells, with Born charges found by perturbation theory with PBEsol+U, on the crystal as relaxed in that, with a U of 3.5 eV on Fe.", "The forces are those of the ferrimagnetic state that was calculated, at 0 K. Heat that the spins carry is left out, and so is their scattering of phonons. That scattering would lower the lattice's part, above all where the spins are disordered. In our test at 300 K, MnF₂, MnO and MnTe, and NiO and Fe₂O₃ with a U, came out at 0.7 to 1.4 times their measured conductivities, but Cr₂O₃ at 3.4 times.", "The strongest bonds set the cubic forces' share, which says little of a loosely held atom.", "The carriers' medians are weighted by the heat that each mode carries, and that of the free path needn't be the product of the other two. These medians follow whichever modes still carry the heat, so more scattering can raise them.", "Branches are counted from the lowest at each wavevector.", "The phonons' mesh has 90 wavevectors, and a listed mode's share of the heat is that of all its equivalent wavevectors together. The modes nearest Γ also stand for the longer waves that the mesh misses, so their shares, and those of the lowest frequencies, depend on the mesh.", "Tunnelling between branches is in the conductivity, and is left out of the shares of the heat and of the medians.", "The heat capacity and the diffusivity too are the vibrations' alone.", "Wavevectors q are in the reciprocal axes of the conventional cell.", "The remaining notes are on the crystal's structure and ground state.", "A real form can lie above another if it is made at high pressure or temperature. DFT can also misrank two forms, as r²SCAN puts rutile above anatase, and hcp Co above bcc.", "In our tests on oxides, the gap in r²SCAN with a U missed measured ones by 0.5 eV on average, and was about as often too wide as too narrow.", "r²SCAN+U can choose the wrong magnetic order, or give one to a crystal that really has none."], "caution": "The crystal's structure or ground state is in some doubt; see the notes after the results.", "values": {"conductivity_W_per_m_K": 1.6, "conductivity_by_axis_W_per_m_K": {"a": 1.8, "b": 1.2, "c": 1.8}, "principal_conductivities_W_per_m_K": [1.2, 1.6, 1.9], "isotopically_pure_conductivity_W_per_m_K": 1.6, "conductivity_in_100_nm_grains_W_per_m_K": 1.4, "conductivity_by_axis_within_one_100_nm_grain_W_per_m_K": {"a": 1.6, "b": 1.1, "c": 1.6}, "frequency_below_which_heat_is_carried_in_100_nm_grains_cm-1": {"50%": 73, "90%": 270}, "percent_of_heat_by_the_lowest_three_branches_in_100_nm_grains": 31, "lattice_thermal_diffusivity_mm2_per_s": 0.73, "isochoric_heat_capacity_MJ_per_m3_K": 2.15, "heat_carriers": {"median_free_path_nm": 5.2, "median_speed_km_per_s": 2.3, "median_lifetime_ps": 2.4, "percent_of_heat_capacity_that_carries_half_the_heat": 1.4}, "frequency_below_which_heat_is_carried_cm-1": {"50%": 66, "90%": 256}, "percent_of_heat_by_frequency_cm-1": {"0 to 50": 29, "50 to 100": 35, "100 to 150": 11, "150 to 200": 9, "200 to 250": 5, "250 to 300": 3, "300 to 350": 3, "over 350": 5}, "percent_of_heat_by_branch": {"1": 6, "2": 15, "3": 15, "4": 10, "5": 11, "6": 4, "7 to 126": 40}, "modes_that_carry_the_most_heat": [{"branch": 2, "at": "q = (0, 0, 1/5)", "equivalent_wavevectors": 2, "frequency_cm-1": 28, "speed_km_per_s": 3.8, "lifetime_ps": 22, "percent_of_heat": 6.3}, {"branch": 3, "at": "q = (0, 1/3, 1/5)", "equivalent_wavevectors": 4, "frequency_cm-1": 46, "speed_km_per_s": 3.6, "lifetime_ps": 5.8, "percent_of_heat": 4.2}, {"branch": 2, "at": "q = (1/3, 0, 0)", "equivalent_wavevectors": 2, "frequency_cm-1": 39, "speed_km_per_s": 2.9, "lifetime_ps": 14, "percent_of_heat": 4.0}, {"branch": 1, "at": "q = (0, 0, 1/5)", "equivalent_wavevectors": 2, "frequency_cm-1": 21, "speed_km_per_s": 3.2, "lifetime_ps": 18, "percent_of_heat": 3.5}, {"branch": 5, "at": "q = (0, 1/3, 0)", "equivalent_wavevectors": 2, "frequency_cm-1": 58, "speed_km_per_s": 4.3, "lifetime_ps": 4.5, "percent_of_heat": 3.0}, {"branch": 2, "at": "q = (1/3, 0, −1/5)", "equivalent_wavevectors": 2, "frequency_cm-1": 37, "speed_km_per_s": 2.8, "lifetime_ps": 8.5, "percent_of_heat": 2.1}, {"branch": 5, "at": "q = (0, 1/3, 1/5)", "equivalent_wavevectors": 4, "frequency_cm-1": 63, "speed_km_per_s": 3.5, "lifetime_ps": 3.1, "percent_of_heat": 2.1}, {"branch": 3, "at": "q = (0, 0, 1/5)", "equivalent_wavevectors": 2, "frequency_cm-1": 34, "speed_km_per_s": 3.0, "lifetime_ps": 11, "percent_of_heat": 1.9}], "heat_capacity_weighted_anharmonic_linewidth_percent_of_frequency": 2.7, "cubic_forces_at_classical_thermal_displacements_percent_of_harmonic": 13, "four_phonon_percent_of_heat_carrying_phonons_scattering": 13, "tunnelling_percent_of_conductivity": 33}, "structure": {"cell": {"a": 10.64, "b": 10.485, "c": 9.71, "beta": 103.21}, "sites": [["Ba", "4c", 0.25, 0.25, 0], ["Fe", "4a", 0, 0, 0], ["Fe", "4e", 0, 0.4506, 0.25], ["P", "8f", 0.0596, 0.3096, 0.5571], ["P", "8f", 0.2194, 0.0436, 0.2992], ["O", "8f", 0.0217, 0.1739, 0.5848], ["O", "8f", 0.0336, 0.4014, 0.8941], ["O", "8f", 0.0654, 0.3304, 0.4051], ["O", "8f", 0.1261, 0.0821, 0.1631], ["O", "8f", 0.1556, 0.0078, 0.4176], ["O", "8f", 0.1821, 0.4421, 0.2146], ["O", "8f", 0.1999, 0.3262, 0.6589]], "relaxed_in": "r²SCAN+U (U = 2.5 eV on Fe)", "starting_structure": "a measured one from the Crystallography Open Database"}, "ground_state": {"method": "r²SCAN+U", "program": "dft", "energy_above_hull_meV_per_atom": 8, "magnetic_order": "ferrimagnetic"}, "notes_on_the_results": {"notes": ["The direction of the lowest principal value lies along b.", "The conductivity would be 11% higher without four-phonon scattering, and unchanged in the relaxation-time approximation.", "Our own correction for the longest sound waves, which phono3py's mesh samples poorly, gives 10% of the conductivity.", "The grains' walls are taken to scatter every phonon. The conductivity in grains includes 0.52 W/(m K) of tunnelling, which was calculated again with the walls' scattering added to the modes' widths. The values by axis within one grain include tunnelling.", "Tunnelling isn't calculated again for the mean values without four-phonon scattering and with one isotope of each element, but is held at 0.52 W/(m K).", "By the fitted force constants, the lowest optical mode at Γ is 37 cm⁻¹, moving the atoms mostly along c, with 75% of its kinetic energy on Ba and 13% on O; and the lowest mode of the waves that double the cell, at the zone-boundary point q = (1, 0, 0), is 22 cm⁻¹, moving the atoms mostly along c, with 87% of its kinetic energy on Ba and 11% on O. Under 40 cm⁻¹ the fit can be off by tens of cm⁻¹, and can hide a weak instability. A mode can be low because its atoms are heavy, so these shares needn't show which atom is held most loosely.", "A separate calculation of its harmonic spectrum, by frozen waves, found no imaginary mode at its own wavevectors.", "The remaining notes are on the crystal's structure and ground state.", "The crystal lies 8 meV per atom above another structure of this formula, a measured one (COD 1562446) in space group P-1.", "Its opposed Fe moments are equal, as in an antiferromagnet, and it counts as ferrimagnetic only because no symmetry relates their sites."]}, "run_times": {"this_property": ["Drawing of randomly displaced supercells: 6 s on 4 vCPUs (Intel Xeon).", "r²SCAN+U single point, 74 runs (spin-polarised): from 17 s (126 atoms, 4 k-points) to 3.2 min (210 atoms, 4 k-points) on 16 vCPUs, summing to 90 min.", "PBEsol+U single point (42 atoms, 18 k-points, spin-polarised): 36 s on 4 vCPUs (AMD EPYC).", "PBEsol+U single point (42 atoms, 75 k-points, spin-polarised): 33 s on 16 vCPUs (Intel Xeon).", "PBEsol+U relaxation (42 atoms, 18 k-points, spin-polarised, 7 steps): 25 s on 16 vCPUs (AMD EPYC).", "PBEsol+U single point with band energies, 3 runs (42 atoms, 75 k-points, spin-polarised): from 45 s (bands at 17 k-points) to 56 s (bands at 41 k-points) on 16 vCPUs (AMD EPYC), summing to 2.6 min.", "PBEsol+U DFPT permittivity and Born charges with their ground state (42 atoms, 32 k-points, further k-points of its own for the field's response, spin-polarised): 4.2 min on 16 vCPUs (Intel Xeon).", "phono3py and FourPhonon, phonon Boltzmann transport with three-phonon scattering and randomly sampled four-phonon processes, after a fit of force constants to given forces (42 atoms, 90 three-phonon q-points): 14 min on 16 vCPUs (Intel Xeon).", "Together these used 30 vCPU-hours."]}}